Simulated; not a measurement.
{"title": "OH• breaking the Si–Si chain bond of (*Si)(*SiH)Si(OH)₂, on Si(110), with one H on each top Si atom (after 1 H₂O)", "sort": "a radical's attack on a chain bond", "process": "chemical etching, by neutral molecules or atoms in a vacuum, with no ions, light or solvent", "equation": "(*Si)(*SiH)Si(OH)₂ + OH(g) → Si49–O89–Si58, with the radical bridging the two atoms whose bond has parted", "notation": "A star marks an atom that is bound to the rest of the solid, a dot a dangling bond, and (g) one molecule or atom in the gas.", "surface": "Si(110), with one H on each top Si atom. On the reacting Si atom, OH took the place of H. The surface had already been through (*Si)(*SiH)₂Si(OH) + H₂O(g) → (*Si)(*SiH)Si(OH)₂ + *SiH₂. Each earlier step gave the lowest such product that a search found, whatever its barrier.", "molecules": ["OH, hydroxyl radical"], "series": [{"series": "A radical breaks one of a surface atom's bonds (the etchant: OH; the surface: Si(110), with one H on each top Si atom; the site: 1; the atom's end groups: (OH)₂; the atom's bonds to the solid: 2; the atom that the radical attacks: the reacting one; the earlier steps: 1 × H₂O; the kind of bond: one to the solid)", "what_changes": "the bond", "here": "to *SiH (a chain bond)"}, {"series": "A radical breaks one of a surface atom's bonds (the etchant: OH; the atom's end groups: (OH)₂; the atom's bonds to the solid: 2; the atom that the radical attacks: the reacting one; the earlier steps: 1 × H₂O; the kind of bond: one to the solid)", "what_changes": "the surface and its site, and where an atom has unlike bonds the one that breaks", "here": "Si(110), with one H on each top Si atom; site 1; (*Si)(*SiH)Si(OH)₂; bond to *SiH (a chain bond)"}, {"series": "A radical breaks one of a surface atom's bonds (the etchant: OH; the surface: Si(110), with one H on each top Si atom; the site: 1; the atom's end groups at first: (OH); the atom that the radical attacks: the reacting one; the kind of bond: one to the solid; the earlier steps' gas: H₂O)", "what_changes": "the number of earlier steps on that atom, and where an atom has unlike bonds the one that breaks", "here": "1, (*Si)(*SiH)Si(OH)₂, bond to *SiH (a chain bond)"}], "method": {"slab": "The slab was cut from the bulk crystal, with 5 atomic layers and an H-capped back. The lowest layer and its H are held. For this record DFT relaxed all but the 24 held atoms of the slab's 88 (Si₆₀H₂₆O₂), in a periodic cell of 11.53 by 10.87 Å at 90° (1.25 nm²) that is 25 Å high.", "dft": "Plane-wave PAW DFT, with a cutoff of 540 eV (around which the plane waves fade out), a 2×2 mesh of k-points shifted from Γ by 0.5 and 0.5 of a step, Gaussian smearing of 0.01 eV and a dipole correction. Each gas is one molecule in a box, at the same cutoff. Structures were converged on r²SCAN+rVV10's own forces, to 0.03 eV/Å unless a doubt says otherwise, by our optimiser, in which a learned potential only chooses the next point. Each energy is then a single point with a search for lower electronic states, magnetic ones included. The values in HSE06-D3(BJ), rev-vdW-DF2 and RPBE are such single points on r²SCAN+rVV10's structures, and not those methods' own minima or saddles. RPBE has no dispersion term, so can put a state that dispersion binds, as it does a large adsorbed molecule, far too high.", "search": "Paths were searched with the potential PET-MAD (PET-MAD-S 1.6, learned from r²SCAN without spin), with D3(BJ) added. From 1 choice of reacting atoms it relaxed 112 poses with the bonds half made, tried to climb from 16 of them to saddles, and drove the bonds from 10 other starts, and found 12 paths, repeats included. 3 of the lowest paths were then tried in DFT. The record gives one that runs downhill from the gas if there is one, and otherwise the lowest, preferring those without side reactions. A lower path, or another reaction altogether, may exist. Any barrier between the gas and the path's start wasn't searched for in DFT. Beside those counts, a second search from 40 new starts, with another learned potential, offered DFT no further path. Paths that begin after some other reaction were refused. The lowest product was also sought by a second search, from new starts.", "zero_point_terms": "They are harmonic, from the vibrations of 13 atoms at and around the reacting bonds, with all the others held."}, "known_errors": ["For five abstractions of H from silanes and germane by H or Br atoms in the gas, whose measured activation energies are 0.03 to 0.22 eV, r²SCAN+rVV10 and HSE06-D3(BJ) gave no barrier, and CCSD(T) on r²SCAN+rVV10's paths was 67% too low, so all missed our mark. The highest step of one atom's removal didn't predict the measured activation energies of eight whole etches of Si and SiO₂, and missed our mark. Three of those, all by halogens or their atoms, had a stage for which no path to a stable product was found, and the other five were off by 0.8 eV on average (about 80%).", "In a random 44 steps with a whole barrier, a harder search from another seed moved that by a mean 0.04 eV (3%), and lowered no highest saddle by over 0.05 eV, but in two it found only a barrier 0.3 or 0.5 eV (5 or 48%) higher. Of eight with a partial or stray path, it lowered one by 1.05 eV (75% of those barriers' mean). Of 11 with no barrier, it gave a saddle in one. ", "Energies are electronic ones, extrapolated to no smearing, with no zero-point, thermal or entropy terms and no spin–orbit coupling. They hold for this slab and coverage, and the slab's size wasn't varied for this case.", "A surface that earlier steps prepared may not be in its lowest form. ", "An earlier step can leave the site far uphill, by up to 4 eV on diamond and SiC and about 1 eV on H-ended (110) faces of Si and Ge. The next step can relieve that strain, which may then be half or more of its reaction energy."], "doubts": ["Semilocal DFT spreads an unpaired electron too widely, which usually lowers a radical's barriers, and can remove them."], "reacting_bonds": {"mechanism_searched": "The radical binds to the reacting Si atom, and the bond parts. An attack on the bond's other atom is another step.", "site_and_mechanism": "directly", "bonds_to_form": ["Si49–O89"], "bonds_to_break": ["Si49–Si58"]}, "outcome": "No barrier was found along this path. DFT followed it downhill to the reacted state. It starts 0.22 eV below the reactants apart, with the gas's nearest atom 2.0 Å from one of the surface's.", "values": [{"quantity": "barrier from the path's start to its end", "definition": "No saddle was found, in r²SCAN+rVV10. The other methods didn't test that.", "eV": {"r²SCAN+rVV10": 0.0}}, {"quantity": "reaction energy", "definition": "The energy of the path's end less that of the reactants apart. It's negative where the step releases energy. The product is the minimum in which this path ends, and may not be the lowest.", "eV": {"r²SCAN+rVV10": -2.53, "HSE06-D3(BJ)": -2.35, "rev-vdW-DF2": -2.61, "RPBE": -1.83}, "agreement": "The slab's 3 methods with dispersion agree on the sign, and span 0.26 eV, or 10% of r²SCAN+rVV10's value. RPBE, without dispersion, has the same sign as r²SCAN+rVV10.", "zero_point_term_to_add_eV": {"r²SCAN+rVV10": 0.16}}], "notes": ["A separate search over sites and conformers found no product of this equation alone that lies more than 0.05 eV below this path's.", "HSE06-D3(BJ)'s values are less sure, since the program warned of the path's end (gap may close)."], "states": {"about": "All of these are r²SCAN+rVV10's, unless a key names another method. An atom's number is its place in the cell, and a bonded neighbour is any atom within about 1.3 times the sum of the covalent radii, which at a saddle can be a mere contact. Energies count from the surface before the step, with any arriving gas far away. Stiff vibrations are the harmonic ones above 1300 cm⁻¹, of the atoms around the reacting bonds alone. Bader's charges are left out where their basins were doubtful, and on a slab with covalent bonds between like atoms, where their signs can mislead. Löwdin's are on another scale, and are too positive by the electrons that their orbitals miss, as their mean shows. Atoms' moments are Hirshfeld's. A slab's gap and edges are those of the whole thin slab at its k-points, surface states and underside included, so they aren't the material's own. Those points omit Γ, so they can overstate even the slab's gap, and serve only to compare states. Where a molecule has no bound empty level, its LUMO is a state of its box. The dipole is the whole cell's, and is positive where its positive end is on top.", "in_order": [{"state": "the surface before the step", "is": "a minimum", "lengths_Å": {"Si49–Si58": 2.37}, "stiff_vibrations_per_cm": [2090, 2145, 3779, 3809], "bonded_neighbours_Å": {"Si49": "O84 1.66, O86 1.67, Si58 2.37, Si46 2.41", "Si58": "H81 1.50, Si51 2.35, Si40 2.36, Si49 2.37"}, "loewdin_charges_e": {"Si49": 1.07, "Si58": 0.07, "mean of all atoms": 0.04}, "gap_eV": {"r²SCAN+rVV10": 2.03, "HSE06-D3(BJ)": 2.47}, "band_edges_from_the_vacuum_eV": {"r²SCAN+rVV10": {"highest_filled": -5.17, "lowest_empty": -3.14}, "HSE06-D3(BJ)": {"highest_filled": -5.42, "lowest_empty": -2.94}}, "dipole_e_Å": 0.07}, {"state": "the arriving gas", "is": "a molecule of HO", "stiff_vibrations_per_cm": [3717], "bonded_neighbours_Å": {"O89": "H90 0.97"}, "loewdin_charges_e": {"O89": -0.36, "mean of all atoms": 0.04}, "moments_muB": {"molecule": 1.0, "O89": 0.96}, "homo_lumo_gap_eV": {"r²SCAN+rVV10": 2.34, "HSE06-D3(BJ)": 4.1}}, {"state": "the path's start", "is": "no minimum, but the point from which DFT's free relaxation began, as the potential's search placed it", "energy_eV": -0.22, "lengths_Å": {"Si49–O89": 3.52, "Si49–Si58": 2.36}}, {"state": "the path's end", "is": "a minimum", "energy_eV": -2.53, "lengths_Å": {"Si49–O89": 1.77, "Si49–Si58": 3.15}, "stiff_vibrations_per_cm": [2161, 2204, 3388, 3515, 3828], "bonded_neighbours_Å": {"Si49": "O84 1.63, O86 1.64, O89 1.77, Si46 2.38", "Si58": "H81 1.48, O89 1.80, Si40 2.32, Si51 2.32", "O89": "H90 0.98, Si49 1.77, Si58 1.80"}, "loewdin_charges_e": {"Si49": 1.38, "Si58": 0.53, "O89": -0.65, "mean of all atoms": 0.04}, "moments_muB": {"cell": 1.0}, "gap_eV": {"r²SCAN+rVV10": 0.09, "HSE06-D3(BJ)": 0.18}, "dipole_e_Å": 0.35, "other_bonds_since_the_reactants": "Si58–O89 formed"}]}, "structures": {"about": "Positions in Å of the reacting groups and the atoms that hold them, with the vacuum along +z. The minima and saddles are r²SCAN+rVV10's. The slab is periodic in its plane, so two bonded atoms may be printed a cell apart.", "the path's start": "Si40 7.67 6.77 12.98; Si46 5.82 2.71 13.19; Si49 6.26 3.73 15.36; Si51 9.75 4.17 14.85; Si58 7.79 5.47 14.95; H81 7.89 6.39 16.13; O84 7.11 2.66 16.29; O86 4.99 4.03 16.37; O89 6.49 5.51 18.39; H90 6.40 6.38 18.81", "the path's end": "Si40 7.68 6.78 12.93; Si46 5.84 2.61 13.08; Si49 5.95 3.40 15.33; Si51 9.63 4.03 14.89; Si58 8.04 5.72 14.95; H81 8.29 6.70 16.04; O84 7.11 2.71 16.24; O86 4.58 3.31 16.23; O89 6.53 5.04 15.64; H90 5.80 5.69 15.78"}, "run_times": ["relaxations with the learned potential PET-MAD and D3(BJ), 2 runs (85 to 88 atoms): 78 to 263 s each on 8 vCPUs (AMD EPYC, Intel Xeon).", "r²SCAN+rVV10 relaxation, with the learned potential PET-MAD choosing the steps, 12 runs (85 to 90 atoms): 27 to 1,443 s each on 16 vCPUs (AMD EPYC, Intel Xeon).", "r²SCAN+rVV10 single point, with a search for lower electronic states, 14 runs (85 to 90 atoms): 62 to 278 s each on 16 vCPUs (AMD EPYC, AMD EPYC 9755, Intel Xeon).", "search for the lowest product with the learned potential PET-MAD and D3(BJ), 2 runs (88 to 90 atoms): 353 to 504 s each on 16 vCPUs (AMD EPYC).", "r²SCAN+rVV10 relaxation of a molecule in the DFT code, with the learned potential PET-MAD choosing the steps, 2 runs (2 to 3 atoms): 9 to 37 s each on 8 vCPUs (AMD EPYC).", "r²SCAN+rVV10 single point of a molecule in the DFT code, with a search for lower electronic states, 2 runs (2 to 3 atoms): 13 to 32 s each on 8 vCPUs (AMD EPYC, Intel Xeon).", "search for the step's paths with the learned potential PET-MAD and D3(BJ) (90 atoms): 1,773 s on 16 vCPUs (Intel Xeon).", "starts for a second search with the learned potential PET-MAD and D3(BJ) (90 atoms): 280 s on 8 vCPUs (Intel Xeon).", "searches for saddles and their ends with a learned potential, and not DFT (90 atoms): 65 s on one shared H100.", "r²SCAN+rVV10 search for saddles and their ends in the DFT code, with the learned potential PET-MAD choosing the steps (90 atoms): 10,052 s on 16 vCPUs (Intel Xeon).", "first guesses at the step's saddles with the learned potential PET-MAD and D3(BJ) (90 atoms): 317 s on 16 vCPUs (AMD EPYC).", "relaxations with a learned potential, and not DFT (90 atoms): 32 s on one shared H100.", "checks of the proposed structures with the learned potential PET-MAD and D3(BJ) (90 atoms): 22 s on 8 vCPUs (Intel Xeon).", "rev-vdW-DF2 single point of a molecule in the DFT code, with a search for lower electronic states (2 atoms): 16 s on 8 vCPUs (AMD EPYC).", "RPBE single point of a molecule in the DFT code, with a search for lower electronic states (2 atoms): 13 s on 8 vCPUs (Intel Xeon).", "HSE06-D3(BJ) single point of a molecule in the DFT code, with a search for lower electronic states (2 atoms): 14 s on 8 vCPUs (Intel Xeon).", "rev-vdW-DF2 single point, with a search for lower electronic states, 2 runs (88 to 90 atoms): 65 to 91 s each on 16 vCPUs (AMD EPYC, Intel Xeon).", "RPBE single point, with a search for lower electronic states, 2 runs (88 to 90 atoms): 75 s each on 16 vCPUs (AMD EPYC, Intel Xeon).", "HSE06-D3(BJ) single point, with a search for lower electronic states, 2 runs (88 to 90 atoms): 16 to 19 s each on one H100.", "r²SCAN+rVV10 force constants by finite differences in the DFT code, 2 runs (88 to 90 atoms): 929 to 2,289 s each on 16 vCPUs (AMD EPYC 9755).", "r²SCAN+rVV10 force constants by finite differences in the DFT code (2 atoms): 70 s on 8 vCPUs (AMD EPYC)."]}